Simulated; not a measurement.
{"formula": "In", "space_group": "I4/mmm", "property": "dilute substitutional solute", "of": {"solute": "V"}, "method": {"name": "r²SCAN supercell, relaxed in a fixed cell and corrected for its strain", "program": "dft", "known_error": "In pure non-magnetic metals, plain r²SCAN missed 22 measured heats of solution by 0.13 eV on average and up to 0.5, 32 changes of volume by 0.6 Å³ and up to 3.8, with transition metals' the worst, and 18 bindings with a vacancy by 0.07 eV and up to 0.2, and all three heats at saturation were 0.3 to 0.7 eV too high."}, "notes": ["One atom of V took the place of one of In in a supercell of 48 atoms that repeats every 9.3 Å, and the atoms were relaxed in the fixed cell.", "No site between the atoms was calculated. Each relaxation kept its starting symmetry, so a lower form with less would have been missed. Zero-point motion and the entropy of vibrations are left out."], "structure": {"cell": {"a": 3.286, "c": 4.872}, "sites": [["In", "2a", 0, 0, 0]], "relaxed_in": "r²SCAN", "starting_structure": "a measured one from the Crystallography Open Database"}, "values": {"replaces": "In", "heat_of_solution_from_its_element_eV": 0.7, "heat_of_solution_at_saturation_eV": 1.07, "change_of_volume_Å3_per_solute_atom": -18.1, "solute_moment_μB": 3.0}, "ground_state": {"method": "r²SCAN", "program": "dft", "energy_above_hull_meV_per_atom": 0, "magnetic_order": "none"}, "notes_on_the_results": {"notes": ["Its heat of solution is 0.70 eV, counted from bcc V (space group Im-3m). At saturation the heat is 1.07 eV, with a chemical potential, counted from the element at 0 K, of −0.37 eV for V, in equilibrium with solid V₂In₅ (structure by analogy). That heat depends on how stable solid V₂In₅ really is, for which only a predicted structure was used. The higher that is, the less dissolves.", "Relaxing moves the nearest atoms: 12 In by 0.13 Å inwards on average. By the cell's stress and the host's bulk modulus, each atom of V would shrink the crystal by 18.1 Å³, or 69% of a mean atom's volume. For the fixed cell's strain, 0.02 eV has been taken off its energy there. For so large a misfit, larger cells changed the heats by up to 0.2 eV in our tests. The V has a moment of 3.03 μB. A real solute's may fluctuate or be screened, which this calculation can't show, and its size and heat depend on it. The cell has a net moment of 3.31 μB, along the solute's."]}, "run_times": {"this_property": ["Choice of a supercell: 3 s on 16 vCPUs (Intel Xeon).", "r²SCAN single point, 3 runs (1 atom, 6,144 k-points): 31 to 36 s each on 4 vCPUs (AMD EPYC), summing to 1.7 min.", "r²SCAN single point, 2 runs (48 atoms, spin-polarised): 68 s (18 k-points) and 2.5 min (128 k-points) on 16 vCPUs.", "r²SCAN relaxation in a fixed cell, 3 runs (48 atoms, 18 k-points): from 22 s (4 steps) to 55 s (spin-polarised, 4 steps) on 16 vCPUs (AMD EPYC), summing to 1.9 min.", "Together these used 96 vCPU-minutes.", "Its runs, timed or not, include those on the perfect crystal, but not any shared ones behind its elements' energies and its competing phases."]}}